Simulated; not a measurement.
{"formula": "Pd3Zn5", "space_group": "Cmmm", "property": "surface energy and work function", "of": {"face": "(1 1 0)", "termination": "half a plane of Zn, with Pd at 1.15 Å beneath it as cut"}, "method": {"name": "r²SCAN on a slab", "program": "dft", "known_error": "In our r²SCAN tests, work functions were 0.2 eV too low on average and up to 0.7 (37 faces of 16 crystals), and five elements' mean surface energies within 21% of measurement; compounds' are untested."}, "notes": ["The surface stress is rough: in our test on one face of a metal, it went from 0.8 to 1.9 N/m with the mesh and the thickness.", "The cut leaves half of one plane on each side, and a face that ends in a whole plane can have very different values.", "The cut breaks 33.0 Pd–Zn (2.57 to 2.76 Å) and 23.6 Zn–Zn (2.64 to 2.90 Å) bonds per nm², for the two new faces together.", "The slab is bare and stoichiometric. A learned potential (PET-OMat) chose its cut and starting positions, from which r²SCAN relaxed it. A reconstruction may have been missed, and no other thickness was tried."], "caution": "The crystal's structure or ground state is in some doubt; see the notes after the results.", "values": {"surface_energy_J_per_m2": 1.38, "work_function_eV": 4.44, "tensile_surface_stress_averaged_over_directions_N_per_m": 1.4, "outer_atoms_move_out_from_slab_middle_A": {"Zn": -0.2}}, "structure": {"cell": {"a": 7.423, "b": 7.535, "c": 4.006}, "sites": [["Pd", "2a", 0, 0, 0], ["Pd", "4h", 0.2833, 0, 0.5], ["Zn", "2b", 0.5, 0, 0], ["Zn", "4e", 0.25, 0.25, 0], ["Zn", "4j", 0, 0.2211, 0.5]], "relaxed_in": "r²SCAN", "starting_structure": "a calculated one from the Alexandria database", "slab": {"atoms": 48, "thickness_A": 15.9, "surface_cell": {"a": 5.29, "b": 8.01, "gamma": 90.0}}}, "ground_state": {"method": "r²SCAN", "program": "dft", "energy_above_hull_meV_per_atom": 18, "magnetic_order": "none"}, "notes_on_the_results": {"notes": ["Another cut of this face gives 1.37 J/m², as the mean of its two sides.", "The remaining notes are on the crystal's structure and ground state.", "Learned potentials relaxed some other structures of this formula and put them higher, and DFT didn't calculate them, so one may still be lower."]}, "run_times": {"this_property": ["The learned potential PET-OMat, first guess at the structure, which DFT may not use (8 atoms): 11 s on 4 vCPUs (AMD EPYC).", "The learned potential PET-OMat, screening and relaxations of candidate slabs, 3 runs (at most 112 atoms): from 24 s (1 face) to 4.4 min (12 faces) on 16 vCPUs (AMD EPYC), summing to 5.9 min.", "r²SCAN relaxation in a fixed cell, 4 runs (cell with vacuum): from 33 s (40 atoms, 28 k-points, 4 steps) to 66 s (48 atoms, 35 k-points, 5 steps) on 16 vCPUs (AMD EPYC), summing to 2.9 min.", "r²SCAN single point, 8 runs: from 14 s (8 atoms, 2,057 k-points) to 1.8 min (40 atoms, 66 k-points, cell with vacuum) on 16 vCPUs, summing to 6.4 min.", "Together these used 4.1 vCPU-hours.", "These runs were for 4 cuts of its faces together."]}}